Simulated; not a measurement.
{"formula": "K2PdSe2", "space_group": "Immm", "property": "electronic permittivity and Born charges", "method": {"name": "HSE06 perturbation theory, with the ions held, on the structure from r²SCAN+rVV10", "program": "dft", "known_error": "In our tests of HSE06 on 19 crystals without moments, the electronic permittivity was typically 2% from the measured one, and at worst 35% too low."}, "notes": ["The indices and the reflectance, at normal incidence, hold well below the gap and above the vibrations, and the polarisability is by Clausius and Mossotti's relation. A single permittivity is a mean over directions, and the single index and the reflectance follow from the mean electronic permittivity. The principal indices are listed lowest first, and the birefringence is their spread.", "Tensors have x along a and y in the plane of a and b, and a Born tensor is that of the atom at its site's listed position, with a row for each direction of the field.", "The structure's stability wasn't tested in HSE06."], "caution": "Some of these results are doubtful; see the notes after them.", "structure": {"cell": {"a": 3.752, "b": 7.364, "c": 9.572}, "sites": [["K", "4i", 0, 0, 0.3033], ["Pd", "2b", 0, 0.5, 0.5], ["Se", "4g", 0, 0.2227, 0]], "relaxed_in": "r²SCAN+rVV10", "starting_structure": "a calculated one from the Materials Project"}, "values": {"electronic_permittivity": 5.66, "refractive_index": 2.38, "principal_refractive_indices": [1.859, 2.255, 2.905], "birefringence": 1.045, "reflectance_below_the_gap": 0.167, "electronic_polarisability_Å3_per_formula_unit": 19.2, "electronic_permittivity_tensor": [[8.44, 0, 0], [0, 5.08, 0], [0, 0, 3.46]], "born_charges_e": [{"site": "K", "mean": 1.22, "tensor": [[1.07, 0, 0], [0, 1.24, 0], [0, 0, 1.34]]}, {"site": "Pd", "mean": 0.71, "tensor": [[2.73, 0, 0], [0, 0.12, 0], [0, 0, -0.7]]}, {"site": "Se", "mean": -1.57, "tensor": [[-2.43, 0, 0], [0, -1.3, 0], [0, 0, -0.99]]}]}, "ground_state": {"method": "r²SCAN+rVV10", "program": "dft", "energy_above_hull_meV_per_atom": 0, "magnetic_order": "none"}, "notes_on_the_results": {"notes": ["Those differ slightly, which adds to the error of any difference between the runs, and can by itself fail a check.", "The field's first k-mesh was too coarse, so HSE06's response is from a finer one.", "Where the gap without exact exchange is narrow or closed, as it is here, HSE06's electronic permittivity can be far off.", "The remaining notes are on the crystal's structure and ground state.", "Learned potentials relaxed some other structures of this formula and put them higher, and DFT didn't calculate them, so one may still be lower.", "At its size, the gap in r²SCAN+rVV10 is typically 20 to 40% too narrow, by our tests, and can be under half the real one."]}, "run_times": {"this_property": ["HSE06 single point (5 atoms, 45 k-points): 8 s on 16 vCPUs (AMD EPYC).", "HSE06 DFPT permittivity and Born charges with their ground state (5 atoms, 45 k-points): 7.2 min on 16 vCPUs (AMD EPYC).", "r²SCAN DFPT permittivity and Born charges with their ground state (5 atoms, 45 k-points): 69 s on 4 vCPUs (AMD EPYC).", "r²SCAN DFPT permittivity and Born charges with their ground state (5 atoms, 135 k-points, further k-points of its own for the field's response): 55 s on 4 vCPUs (AMD EPYC).", "HSE06 DFPT permittivity and Born charges with their ground state (5 atoms, 135 k-points, further k-points of its own for the field's response): 61 s on 32 vCPUs (AMD EPYC).", "Together these used 2.6 vCPU-hours."]}}